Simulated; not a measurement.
{"formula": "La2Zn5Ge3", "space_group": "Ibam", "property": "Bader charges", "method": {"name": "r²SCAN, with Bader's analysis of the density", "program": "our DFT code", "known_error": "In our tests on over 100 crystals, our DFT code's and VASP's mean charges of an element differed by 0.01 e in the median, and by about 0.3 e at most, in perchlorates, where our DFT code's match a calculation with all the electrons."}, "notes": ["Sites are numbered by element in the order of the structure's list, and are given only where an element's atoms differ by 0.05 e or more.", "A Bader charge is not an oxidation state: in a salt it's usually smaller, and in an alloy it also counts how the atoms share the space.", "Our own script averages the atoms' charges, and gives any maximum of the density on a bond between two like atoms of a non-metal or metalloid to those atoms.", "Electrons between the atoms, as in an electride, count as an atom's unless the density has a maximum there."], "structure": {"cell": {"a": 10.367, "b": 12.342, "c": 6.075}, "sites": [["La", "8j", 0.2366, 0.3758, 0], ["Zn", "4a", 0, 0, 0.25], ["Zn", "8g", 0, 0.232, 0.25], ["Zn", "8j", 0.1176, 0.6372, 0], ["Ge", "4b", 0.5, 0, 0.25], ["Ge", "8j", 0.1441, 0.1182, 0]], "relaxed_in": "r²SCAN", "starting_structure": "a calculated one from the Alexandria database"}, "values": {"mean_charges_e": {"La": 1.5, "Zn": -0.09, "Ge": -0.86}, "charges_of_unlike_sites_e": {"Zn1": 0.13, "Zn2": -0.09, "Zn3": -0.19, "Ge1": -0.73, "Ge2": -0.92}, "mean_basin_volumes_Å3": {"La": 22.7, "Zn": 16.3, "Ge": 22.5}}, "ground_state": {"method": "r²SCAN", "program": "our DFT code", "energy_above_hull_meV_per_atom": 12, "magnetic_order": "none"}, "run_times": {"this_property": ["Our DFT code, r²SCAN single point with Bader charges (20 atoms, 256 k-points): 30 s on 16 vCPUs (AMD EPYC)."]}}